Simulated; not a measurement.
{"formula": "CaLa2F8", "space_group": "C2/m", "property": "relaxed structure and formation energy", "method": {"name": "r²SCAN", "program": "dft", "known_error": "On oxides and halides in our tests, it missed measured formation enthalpies by 0.07 eV per atom and volumes by 1% on average. Its competing phases and elements may have used any of our builds. Put on one zero, their energies agreed within 0.13 meV per atom in nine of ten, but about one magnetic run in fifty ended in another state."}, "notes": ["A learned potential took the relaxation's first steps, and DFT finished it. No distortion of lower symmetry was looked for, except any that an order of spins or orbitals brings, so the crystal may be unstable against one.", "The hull is built from a list of measured and predicted phases of these elements, in the same method. Most of those were relaxed by a learned potential and then loosely by DFT, which in a few left the potential's cell as it was.", "A label such as F1 counts that element's sites, in the structure's order.", "The formation energy is relative to fcc Ca, double hcp La and F₂ molecules.", "Our list of phases has no other structure of this formula, so none was compared.", "The gap of a halide in r²SCAN is typically 25 to 35% too narrow, by our tests."], "structure": {"cell": {"a": 14.123, "b": 4.007, "c": 5.624, "beta": 111.75}, "sites": [["Ca", "2a", 0, 0, 0], ["La", "4i", 0.3327, 0, 0.3287], ["F", "4i", 0.0959, 0, 0.4321], ["F", "4i", 0.1662, 0, 0.9574], ["F", "4i", 0.2879, 0, 0.6953], ["F", "4i", 0.4791, 0, 0.2151]], "relaxed_in": "r²SCAN", "before_relaxation": {"source": "a calculated one from the Alexandria database", "space_group": "C2/m", "cell": {"a": 14.475, "b": 3.991, "c": 5.699, "beta": 110.94}, "sites": [["Ca", "2a", 0, 0, 0], ["La", "4i", 0.3309, 0, 0.3241], ["F", "4i", 0.0953, 0, 0.4336], ["F", "4i", 0.1698, 0, 0.9609], ["F", "4i", 0.2848, 0, 0.6846], ["F", "4i", 0.472, 0, 0.2035]]}}, "values": {"formation_energy_eV_per_atom": -4.404, "energy_above_hull_meV_per_atom": 32, "cohesive_energy_eV_per_atom": 5.95, "band_gap_eV": 7.04, "gap_is_direct": false, "least_direct_gap_eV": 7.08, "density_g_per_cm3": 5.28, "volume_Å3_per_atom": 13.43, "magnetic_order": "none", "dimensions_of_bonding": 3, "is_polar": false, "nearest_neighbours_Å": {"Ca–F": 2.3, "La–F": 2.37}, "neighbours": {"Ca": "8 F (2 at 2.30, 4 at 2.41 and 2 at 2.45 Å) [CaF₈ cube]", "La": "10 F (9 at 2.37 to 2.60 and 1 at 2.93 Å) [1 more F at 3.38 Å]", "F1": "1 Ca at 2.30 Å and 2 La at 2.42 Å", "F2": "1 Ca at 2.45 Å and 3 La (1 at 2.50 and 2 at 2.57 Å)", "F3": "3 La (1 at 2.37 and 2 at 2.60 Å)", "F4": "2 La at 2.38 and 2.93 Å and 2 Ca at 2.41 Å"}, "lowest_mixture_of_other_formulas": [{"formula": "LaF3", "space_group": "P-3c1", "share_of_atoms": 0.727, "formation_energy_eV_per_atom": -4.508, "structure_is_from": "the Materials Project"}, {"formula": "CaF2", "space_group": "Fm-3m", "share_of_atoms": 0.273, "formation_energy_eV_per_atom": -4.245, "structure_is_from": "the Materials Project"}], "energy_above_that_mixture_meV_per_atom": 32}, "notes_on_the_results": {"notes": ["Through its 8 F, Ca shares edges with 2 Ca and 8 La, and corners with 2 La. Through its 10 F, La shares faces with 2 La, edges with 4 Ca and 5 La, and a corner with 1 Ca.", "No moments survive from a start with parallel spins.", "The band gap is indirect, from Γ to a point near k = (0, 0.45, 0). The least direct gap lies at Γ. Here k is in the reciprocal axes of the conventional cell."]}, "run_times": {"relaxation_and_ground_state": ["The learned potential PET-MAD, first guess at the structure, which DFT may not use (11 atoms): 14 s on 4 vCPUs (Intel Xeon).", "r²SCAN single point, 2 runs (11 atoms): 11 s (64 k-points, spin-polarised) and 16 s (243 k-points) on 4 vCPUs (AMD EPYC).", "r²SCAN relaxation (11 atoms, 64 k-points, 4 steps): 8 s on 4 vCPUs (AMD EPYC).", "r²SCAN single point with band energies, 2 runs (11 atoms, 64 k-points): 7 s (bands at 13 k-points) and 17 s (bands at 113 k-points) on 4 vCPUs (AMD EPYC).", "Together these used 4.9 vCPU-minutes."]}}